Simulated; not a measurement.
{"formula": "KAgPO4", "space_group": "Pna2_1", "property": "altermagnetism and spin splitting", "method": {"name": "r²SCAN", "program": "dft", "known_error": "Its classing of a given order agreed with a second analysis for all 137 antiferromagnets in our tests, and r²SCAN overstated the largest splitting by 40% in the one metal that we set against photoemission (Yang et al., arXiv:2405.12575)."}, "notes": ["These values belong to the calculated collinear order, which may well not be the real one, and another order would have others.", "The remaining notes are on the crystal's structure and ground state.", "r²SCAN can choose the wrong magnetic order, or give one to a crystal that really has none."], "caution": "Some of these results are doubtful; see the notes after them.", "structure": {"cell": {"a": 8.574, "b": 8.916, "c": 5.517}, "sites": [["K", "4a", 0.0113, 0.2122, 0], ["Ag", "4a", 0.1632, 0.4484, 0.4494], ["P", "4a", 0.2306, 0.5486, 0.9712], ["O", "4a", 0.0691, 0.5284, 0.1152], ["O", "4a", 0.1512, 0.0363, 0.6799], ["O", "4a", 0.2331, 0.6928, 0.8273], ["O", "4a", 0.25, 0.4104, 0.8036]], "relaxed_in": "r²SCAN", "starting_structure": "a guess, made by putting other elements into another crystal's structure, and relaxing or resizing it with learned potentials"}, "values": {"is_altermagnet": true, "largest_spin_moment_within_a_sphere_μB": 0.26, "wave_type": "d", "mean_splitting_in_the_top_1_eV_of_filled_states_eV": 0.008, "mean_splitting_in_the_bottom_1_eV_of_empty_states_eV": 0.005, "largest_splitting_in_those_filled_states_eV": 0.048, "is_clearly_below_other_sorts_of_order": false, "best_other_order_less_best_altermagnet_meV_per_magnetic_atom": 0.0}, "ground_state": {"method": "r²SCAN", "program": "dft", "energy_above_hull_meV_per_atom": 11, "magnetic_order": "antiferromagnetic"}, "notes_on_the_results": {"notes": ["In the calculated order, spins are opposed in all of the Ag–Ag pairs at 4.04 Å and in all at 5.45 Å. The real crystal's pattern can be another.", "It is an altermagnet, of d-wave type. No translation or inversion takes one spin's atoms to the other's, but a twofold screw rotation does. So the two spins' bands are split, with a sign that changes across two surfaces through Γ. Of the orders that were searched, the best that isn't an altermagnet lies within 1 meV per Ag of it, which is too close to rank. That compares the best order of each sort on the structure and k-points of the search's rougher runs, and so leaves out what each gains by relaxing. An order that alternates from cell to cell is no altermagnet. For each of the 7 distinct ways to double the cell, the one that is most like this order was also run, with no atom moved from this order's own relaxed structure. The lowest of those, which alternates across the (101) planes, lies within 1 meV per Ag of it, which is too close to rank. The energy that is given for the best other order counts the lowest of the doubled cells too.", "The splittings leave out spin–orbit coupling, and are between each band and the same band of the other spin at its k-point. A mean splitting is over a mesh of 251 k-points that is skewed to keep off the planes where symmetry allows no splitting. The largest splitting found in the top 1 eV of the filled states is 0.048 eV, between −0.95 and −0.90 eV from the valence top, at a point near k = (0.27, 0.15, 0.12). Bands are paired in order of energy, which understates a splitting where they cross. Here k is in the reciprocal axes of the conventional cell.", "The remaining notes are on the crystal's structure and ground state.", "In r²SCAN, a gap as narrow as this crystal's is often half the real one, or less."]}, "run_times": {"this_property": ["r²SCAN single point with band energies (28 atoms, 90 k-points, bands at 125 k-points, spin-polarised): 2.1 min on 16 vCPUs (Intel Xeon).", "r²SCAN single point, 10 runs (spin-polarised): from 19 s to 3.6 min (both of those: 56 atoms, 32 k-points) on 16 vCPUs, summing to 14 min.", "Together these used 4.4 vCPU-hours."]}}